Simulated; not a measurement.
{"formula": "BaZrSb2", "space_group": "R-3m", "property": "relaxed structure and formation energy", "method": {"name": "r²SCAN+rVV10", "program": "dft"}, "notes": ["A learned potential took the relaxation's first steps, and DFT finished it. No distortion of lower symmetry was looked for, except any that an order of spins or orbitals brings, so the crystal may be unstable against one.", "The values with spin–orbit coupling rest on a further run, with no atom moved. All the others leave it out.", "The hull is built from a list of measured and predicted phases of these elements, in the same method. Most of those were relaxed by a learned potential and then loosely by DFT, which in a few left the potential's cell as it was.", "In our tests the cohesive energies of 22 transition metals missed by 0.4 eV per atom on average, and a compound carries its elements' errors in proportion.", "The states at the Fermi level are averaged over about 0.1 eV.", "Our list of phases has no other structure of this formula, so none was compared."], "values": {"formation_energy_eV_per_atom": -1.016, "energy_above_hull_meV_per_atom": 14, "cohesive_energy_eV_per_atom": 4.47, "band_gap_eV": 0.0, "states_at_fermi_level_per_eV_per_atom": 0.19, "unenhanced_sommerfeld_coefficient_mJ_per_K2_per_mol_of_atoms": 0.45, "density_g_per_cm3": 6.09, "volume_Å3_per_atom": 32.18, "magnetic_order": "none", "formation_energy_with_spin_orbit_eV_per_atom": -1.02, "band_gap_with_spin_orbit_eV": 0.0, "states_at_fermi_level_with_spin_orbit_per_eV_per_atom": 0.2, "dimensions_of_bonding": 3, "is_polar": false, "nearest_neighbours_Å": {"Zr–Sb": 2.97, "Ba–Sb": 3.43}, "neighbours": {"Ba": "6 Sb at 3.43 Å [octahedron, angles 79 to 101°]", "Zr": "6 Sb at 2.97 Å [octahedron, angles 86 to 94°]", "Sb": "3 Zr at 2.97 Å and 3 Ba at 3.43 Å"}, "lowest_mixture_of_other_formulas": [{"formula": "ZrSb", "space_group": "P2_13", "share_of_atoms": 0.5, "formation_energy_eV_per_atom": -0.836, "structure_is_from": "the Materials Project"}, {"formula": "Ba5Sb4", "space_group": "Cmce", "share_of_atoms": 0.281, "formation_energy_eV_per_atom": -1.316, "structure_is_from": "the Materials Project"}, {"formula": "Ba3Sb4", "space_group": "Fdd2", "share_of_atoms": 0.219, "formation_energy_eV_per_atom": -1.104, "structure_is_by_analogy": true}], "energy_above_that_mixture_meV_per_atom": 14}, "structure": {"cell": {"a": 4.353, "c": 23.535}, "sites": [["Ba", "3a", 0, 0, 0], ["Zr", "3b", 0, 0, 0.5], ["Sb", "6c", 0, 0, 0.2342]], "relaxed_in": "r²SCAN+rVV10", "before_relaxation": {"source": "a calculated one from the Alexandria database", "space_group": "R-3m", "cell": {"a": 4.379, "c": 23.711}, "sites": [["Ba", "3a", 0, 0, 0], ["Zr", "3b", 0, 0, 0.5], ["Sb", "6c", 0, 0, 0.2338]]}}, "notes_on_the_results": {"notes": ["The formation energy is relative to bcc Ba, ω-Zr (lower in r²SCAN+rVV10 than its usual form) and rhombohedral Sb.", "No moments survive from a start with parallel spins.", "Its electrons could fill whole bands, but these overlap the next by at least 0.99 eV."], "on_the_method": {"known_error": "On compounds with a large volume per atom in our tests, it missed measured formation enthalpies by 0.06 eV per atom and volumes by 1.7% on average. Its competing phases and elements may have used any of our builds. Put on one zero, their energies agreed within 0.13 meV per atom in nine of ten, but about one magnetic run in fifty ended in another state."}}, "run_times": {"relaxation_and_ground_state": ["The learned potential PET-MAD, first guess at the structure, which DFT may not use (4 atoms): 8 s on 4 vCPUs (AMD EPYC).", "r²SCAN+rVV10 single point, 3 runs (4 atoms): from 6 s (256 k-points, light settings) to 11 s (256 k-points, spin-polarised, light settings) on 4 vCPUs (AMD EPYC), summing to 24 s.", "r²SCAN+rVV10 relaxation (4 atoms, 338 k-points, 4 steps): 12 s on 4 vCPUs (AMD EPYC).", "r²SCAN+rVV10 relaxation (4 atoms, 2,025 k-points, 4 steps): 16 s on 16 vCPUs (AMD EPYC).", "r²SCAN+rVV10 single point with band energies (4 atoms, 392 k-points, bands at 180 k-points): 19 s on 4 vCPUs (AMD EPYC).", "r²SCAN+rVV10 single point with density of states (4 atoms, 1,323 k-points): 10 s on 16 vCPUs (AMD EPYC).", "r²SCAN+rVV10+SOC single point with density of states (4 atoms, 1,323 k-points): 20 s on 16 vCPUs (AMD EPYC).", "Together these used 16 vCPU-minutes."]}}